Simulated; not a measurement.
{"formula": "ZnTiMo(PO4)3", "space_group": "R3c", "property": "Bader charges", "method": {"name": "r²SCAN+U (U = 1.4 eV on Ti and 2.7 eV on Mo), with Bader's analysis of the density", "program": "our DFT code", "known_error": "In our tests on over 100 crystals, our DFT code's and VASP's mean charges of an element differed by 0.01 e in the median, and by about 0.3 e at most, in perchlorates, where our DFT code's match a calculation with all the electrons."}, "notes": ["Sites are numbered by element in the order of the structure's list, and are given only where an element's atoms differ by 0.05 e or more.", "A Bader charge is not an oxidation state: in a salt it's usually smaller, and in an alloy it also counts how the atoms share the space.", "Our own script averages the atoms' charges, and gives any maximum of the density on a bond between two like atoms of a non-metal or metalloid to those atoms.", "The remaining notes are on the crystal's structure and ground state.", "The gap in r²SCAN+U may be too narrow, but a U on Mo or W can also open a gap in a crystal that is really a metal.", "r²SCAN+U can choose the wrong magnetic order, or give one to a crystal that really has none."], "caution": "The crystal's structure or ground state is in some doubt; see the notes after the results.", "values": {"mean_charges_e": {"Zn": 1.48, "Ti": 2.47, "Mo": 2.13, "P": 3.9, "O": -1.48}, "charges_of_unlike_sites_e": {"O1": -1.43, "O2": -1.5, "O3": -1.52, "O4": -1.48}, "mean_basin_volumes_Å3": {"Zn": 10.3, "Ti": 7.1, "Mo": 12.1, "P": 2.8, "O": 15.3}}, "structure": {"cell": {"a": 8.67, "c": 20.753}, "sites": [["Zn", "6a", 0, 0, -0.0011], ["Ti", "6a", 0, 0, 0.1447], ["Mo", "6a", 0, 0, 0.3578], ["P", "18b", 0.0085, 0.3012, 0.2495], ["O", "18b", 0.002, 0.1902, 0.1896], ["O", "18b", 0.0097, 0.1871, 0.9245], ["O", "18b", 0.0232, 0.2153, 0.3097], ["O", "18b", 0.1748, 0.4885, 0.2401]], "relaxed_in": "r²SCAN+U (U = 1.4 eV on Ti and 2.7 eV on Mo)", "starting_structure": "a calculated one from the Alexandria database"}, "ground_state": {"method": "r²SCAN+U", "program": "our DFT code", "energy_above_hull_meV_per_atom": 40, "magnetic_order": "antiferromagnetic", "kind_of_order_is_decided_in_this_method": false}, "notes_on_the_results": {"notes": ["The remaining notes are on the crystal's structure and ground state.", "The magnetic order is undecided, since the lowest states are too close to rank with confidence.", "The gap depends on the order: in r²SCAN+U and on the same k-points, another state, with a net moment of 3.0 μB per formula unit, has a gap that is 0.17 eV narrower."]}, "run_times": {"this_property": ["Our DFT code, r²SCAN+U single point with Bader charges (36 atoms, 108 k-points, spin-polarised): 95 s on 16 vCPUs (AMD EPYC)."]}}